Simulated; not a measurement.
{"formula": "Zr3Ir2PdZn3", "space_group": "P-62m", "property": "Mössbauer parameters", "of": {"nucleus": "193Ir"}, "method": {"name": "r²SCAN", "program": "dft", "known_error": "These runs use's own PAW data, which differ from the ground state's."}, "notes": ["Spin–orbit coupling is left out, which can move the gradients at and beside Ir. In our tests it moved some heavy elements' by next to nothing, and Bi's in Bi₂Se₃ by over half."], "values": {"sites": {"Ir": {"isomer_shift_mm_per_s": 1.97, "quadrupole_splitting_mm_per_s": 4.99, "Vzz_1e21_V_per_m2": 32.4, "asymmetry": 0, "Vzz_axis": "along c"}}}, "structure": {"cell": {"a": 7.204, "c": 3.417}, "sites": [["Zr", "3f", 0.4074, 0, 0], ["Ir", "2d", "1/3", "2/3", 0.5], ["Pd", "1a", 0, 0, 0], ["Zn", "3g", 0.7352, 0, 0.5]], "relaxed_in": "r²SCAN", "starting_structure": "a calculated one from the Open Quantum Materials Database"}, "ground_state": {"method": "r²SCAN", "program": "dft", "energy_above_hull_meV_per_atom": 11, "magnetic_order": "none"}, "notes_on_the_results": {"notes": ["The parameters are for atoms at rest. Velocities are for the γ ray of 73 keV. The splitting has the sign of eQVzz, for the ground level's tabulated quadrupole moment Q of +751 mb (Stone, IAEA, INDC(NDS)-0833, 2021).", "By Löwdin's projections in the DFT code, Ir's d orbitals hold 8.15 electrons, and dxy + dx²−y² − (dxz + dyz)/2 − dz² is +0.04, with z along the axis of Vzz. These counts move charge from anions to cations, so they compare only between sites with like neighbours, and to about 0.03 electron. A positive imbalance makes Vzz more positive, but uneven p orbitals, which aren't counted, often outweigh it.", "The isomer shift is against Ir metal, from the density at the nucleus by a straight line that is fitted to the measured shifts of 7 sites. So few sites make the known error itself unsure, and five of them are complex ions, which we calculated in salts of our own choice."]}, "run_times": {"this_property": ["r²SCAN single point with electric field gradients (9 atoms, 3,456 k-points): 1.8 min on 4 vCPUs (Intel Xeon).", "r²SCAN single point with electric field gradients on a coarser k-mesh as a check (9 atoms, 1,539 k-points): 83 s on 4 vCPUs (Intel Xeon).", "r²SCAN single point (9 atoms, 735 k-points): 32 s on 4 vCPUs (AMD EPYC).", "Together these used 15 vCPU-minutes."]}}